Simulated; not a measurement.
{"material": "amorphous Sb₂₆Ge₂₀Se₅₄", "nominal_atomic_percent": {"Ge": 20.0, "Sb": 26.0, "Se": 54.0}, "how_its_cells_were_made": "A learned potential (a NEP) cooled 6 melts of about 100 atoms (starting temperature 1200 K) at 0.7 K/ps, under 0.3 GPa, and another, PET-MAD, annealed them. VASP, in r²SCAN+rVV10 without spin, then relaxed each glass's atoms and volume at 0 K. The melts were cooled under a load, which was chosen to bring six trial glasses near their measured densities. So fast a quench leaves more disorder than a real glass has, and the composition may really crystallise or unmix.", "cell": "Number 5 of 6. One cell's values scatter about the glass's.", "atoms_in_the_cell": {"Ge": 20, "Sb": 26, "Se": 54}, "structure": {"method": "A learned potential's quench, last relaxed in r²SCAN+rVV10 by our DFT code.", "cubic_cell_side_angstrom": 14.361, "positions_angstrom": {"Ge": [[11.6, 0.82, 5.9], [10.96, 1.42, 14.17], [3.8, 5.98, 6.14], [1.78, 1.67, 9.26], [4.39, 0.28, 1.8], [2.68, 13.09, 13.5], [4.09, 7.5, 14.13], [7.7, 14.02, 13.16], [10.05, 5.33, 12.94], [4.96, 6.42, 2.83], [12.04, 12.6, 7.64], [4.62, 11.95, 11.41], [13.59, 4.56, 12.22], [8.41, 2.74, 6.47], [11.5, 12.82, 11.42], [2.36, 9.34, 6.32], [6.87, 6.01, 7.9], [11.79, 9.03, 2.97], [10.41, 11.2, 13.08], [9.7, 6.06, 4.38]], "Sb": [[5.88, 4.51, 14.02], [8.17, 13.04, 4.04], [12.8, 9.02, 5.44], [9.1, 9.18, 6.39], [3.6, 1.67, 6.0], [13.18, 8.24, 13.22], [9.03, 3.47, 10.02], [0.1, 6.87, 4.49], [0.73, 4.1, 8.88], [12.92, 2.72, 10.44], [5.01, 12.56, 6.82], [1.09, 10.59, 4.39], [0.4, 13.45, 2.25], [13.31, 9.79, 9.25], [1.91, 7.6, 10.77], [5.16, 2.85, 8.12], [12.9, 3.44, 3.34], [3.89, 11.58, 4.18], [11.24, 12.27, 1.08], [7.97, 9.16, 2.24], [0.25, 1.49, 0.62], [5.22, 9.76, 8.02], [10.62, 8.76, 12.06], [2.77, 4.84, 11.0], [7.0, 2.56, 2.97], [7.92, 11.82, 10.5]], "Se": [[1.29, 11.78, 0.51], [6.76, 3.94, 5.21], [2.57, 14.1, 3.52], [14.26, 12.01, 8.23], [2.35, 12.57, 11.18], [7.34, 1.31, 8.04], [12.56, 13.76, 13.58], [2.83, 1.04, 14.09], [13.75, 6.73, 10.96], [4.95, 8.71, 1.64], [0.32, 0.86, 10.96], [10.95, 6.9, 2.43], [0.96, 3.25, 2.45], [9.15, 14.32, 0.82], [2.37, 8.75, 13.07], [4.49, 8.99, 5.32], [10.71, 5.43, 10.66], [8.04, 8.24, 8.52], [4.47, 6.67, 8.47], [11.04, 7.2, 6.28], [1.54, 8.39, 3.02], [1.87, 0.26, 7.34], [5.58, 9.9, 10.8], [4.85, 12.17, 13.76], [9.04, 7.38, 13.55], [7.97, 11.43, 13.16], [13.75, 10.43, 11.73], [8.53, 3.57, 13.26], [12.18, 5.16, 14.11], [5.67, 6.71, 12.58], [6.16, 0.25, 4.24], [4.02, 1.72, 10.16], [12.01, 1.31, 2.16], [2.26, 3.91, 6.26], [9.35, 14.15, 11.2], [6.95, 4.96, 10.14], [10.87, 10.79, 8.68], [9.69, 1.69, 4.75], [11.88, 12.87, 5.27], [13.04, 10.07, 1.25], [9.88, 4.17, 7.59], [7.68, 7.73, 4.56], [1.37, 4.34, 13.14], [7.11, 5.4, 1.76], [3.47, 5.54, 0.96], [7.52, 11.87, 6.33], [1.5, 7.09, 6.73], [9.97, 10.53, 3.3], [13.52, 2.1, 5.52], [4.52, 2.71, 2.33], [5.98, 13.52, 10.28], [2.63, 10.26, 8.46], [11.26, 0.42, 8.23], [6.7, 11.4, 2.57]]}}, "density": {"method": "The volume that VASP's r²SCAN+rVV10 gave after the learned potential's quench.", "known_error": "It was about 4% under the measured density in 32 chalcogenide glasses and films.", "g_per_cm3": 4.98}, "thermal_conductivity": {"method": "Calculated by the harmonic theory of Allen and Feldman, in r²SCAN+rVV10 without spin, by our plane-wave PAW DFT code. That relaxed the cell's atoms again at its volume, to 0.003 eV/Å, and found its force constants by perturbation theory, at 300 eV and Γ. They were interpolated to 4×4×4 wavevectors, with the long-ranged forces of the Born charges. A mode's diffusivity sums its couplings to the others by the heat flux, and we gave that sum's delta function a Gaussian's standard deviation of 0.36 meV, which is four spacings of the lower half of the modes. The modes have Bose–Einstein statistics, and the structure is frozen at every temperature. Anharmonicity, the long free paths of sound waves, any electrons' heat and a film's interfaces are left out.", "known_error": "It usually reads low, and it failed its check on changes. For about 35 chalcogenide glasses and films at room temperature, it gave a median of about 0.75 of the measured value, and 0.6 to 1.15 for eight in ten. Most bulk selenides read about 0.7, as did Ge₂Sb₂Te₅, the best-measured film, while one laboratory's films and two Te-rich glasses mostly read high. It followed the changes among bulk Ge–Ga–Se glasses, but among like tellurides it did worse than assuming none. Other temperatures are unchecked, and many such glasses soften or crystallise below 600 K.", "at_300_k_w_per_m_k": 0.147, "along_x_y_and_z_at_300_k_w_per_m_k": [0.169, 0.134, 0.138], "by_temperature_w_per_m_k": {"100 K": 0.134, "150 K": 0.142, "200 K": 0.145, "250 K": 0.146, "300 K": 0.147, "400 K": 0.148, "500 K": 0.149, "600 K": 0.149}}, "dielectric_response": {"method": "Perturbation theory in r²SCAN+rVV10 by our DFT code, on one shifted k-point, with the ions' part from the harmonic modes at Γ. One soft mode can dominate that part in a cell.", "known_error": "These weren't checked against measurements, and defect levels in a quenched cell's gap can inflate them. In 99 chalcogenide cells the electronic constant was a median 6% above that of a method in VASP, and the static one 9%. In this cell, the program warned that the k-points may be too few for this response.", "electronic_dielectric_constant": 10.2, "static_dielectric_constant": 21.1, "mean_born_charges_e": {"Ge": 2.19, "Sb": 2.21, "Se": -1.87}}, "run_times": ["r²SCAN+rVV10 relaxation, perturbation theory with a field and Allen–Feldman sums in our DFT code (100 atoms): 1,046 s on 16 vCPUs (AMD EPYC)."]}